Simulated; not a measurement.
{"series": "Scattering at Mo(110), with about 8 annealed adsorbed atoms on each nm²", "what_changes": "the element", "about": "These values are gathered from the members' own records, and the series may have further members that aren't given here. A pair of members is compared in the methods that have both. The methods disagree on it if two put it in opposite orders, each by more than any stated margin, and it's otherwise too close to tell if one is within that margin. Signs are counted likewise. A percentage is null where the mean size is within the margin. Agreement between methods doesn't show that they're right.", "quantities": [{"quantity": "drift_lost", "methods_and_checks": ["Plane-wave PAW DFT in the DFT code gave the probabilities with which the face reflects each Bloch state at the Fermi level of a half-infinite crystal into each other one. Boltzmann's equation then gave what that costs a current along the face, with the crystal's own band velocities and one mean free path for all states. Nothing is fitted. Structures were relaxed in r²SCAN (with rVV10 under a sheet), in cells about 1 nm wide, but for steps and ordered layers. A learned potential first relaxed any defects and roughness, and annealed or melted any cover that was laid at random, which may have ordered. All methods share those structures. Faces and their endings were chosen by their geometry, and not by their energies. drift_lost is 0 for a face that keeps every electron's velocity along it, and 1 for a diffuse one, and it passes 1 where electrons are turned back. One minus it is the specularity that gives a thick film the same resistivity under Fuchs' boundary condition on this crystal's own Fermi surface. That isn't the one that the free-electron formula would fit, nor the share that keeps its wavevector. The added resistivity times the thickness is for one such face on a film that is much thicker than the mean free path, and doesn't depend on that path. Both are means over the current's directions in the face, unless one is named. A point defect's cross-section is the rise in drift_lost over the flat bare face's, times the area for each defect. The atoms are frozen. Left out are roughness on scales beyond the cell, any conduction by surface states or by a covering layer itself, collisions while an electron lingers at the face, and a thin film's own quantised bands. This method missed its lab check. The main method differed from 14 measured rises in resistivity of thin single-crystal films, of 6 elemental metals, by a factor of 1.8 on average (all too low), with a guessed roughness or cover and the other face diffuse. In the one magnet it was over fourfold too low. It differed from 12 measured effects of covering or roughening a face by a factor of 2.0 on average, and on differences between one metal's covers did hardly better than predicting none. Nearly all of those measurements are from one laboratory. No compound has a firm check. Earlier calculations of scattering at faces missed too. For adsorbates in eight small cells, a cutoff of 570 eV, a thicker slab and a denser self-consistent mesh each moved drift_lost by at most 1.5%, four times the summed k-points by at most 3% (but one bare face's by 7%), and a deeper and finer relaxation by at most 6%. Cells 1.5 times as wide moved it by at most 3% for four rough faces and by +13% for an oxidised one, and raised four lone adsorbates' cross-sections by 0 to 23%. A smearing of 0.2 eV can itself change a face's reflections. Quantum wave packets, in tight-binding models fitted to DFT, were run on wide unrelaxed films 4 to 10 nm thick, with a lifetime of 15 fs. Their rise over the bulk's resistivity was the following multiple of this model's for the same finite film: 1.07 to 1.4 for rough Cu(111) and Cu(100), 1.4 to 1.6 for rough Rh(111), 1.6 to 2.4 for rough Mo(100), 0.8 to 0.9 for flat Cu(111), 1.2 to 1.3 for flat Rh(111), and 1.6 to 1.9 for flat Mo(100). On flat Cu(100) they gave a rise of 2 to 4%, where this model gives under 0.5%."], "members": [{"member": "flat and bare", "r²SCAN": 0.106, "PBEsol": 0.108, "LAK": 0.093}, {"member": "about 8 C atoms on each nm², laid at random and annealed", "r²SCAN": 0.754, "PBEsol": 0.771, "LAK": 0.753}, {"member": "about 8 F atoms on each nm², laid at random and annealed", "r²SCAN": 0.564, "PBEsol": 0.583, "LAK": 0.559}, {"member": "about 8 H atoms on each nm², laid at random and annealed", "r²SCAN": 0.344, "PBEsol": 0.343, "LAK": 0.344}, {"member": "about 8 N atoms on each nm², laid at random and annealed", "note": "Its two samples' drift_lost differs by 0.06.", "r²SCAN": 0.711, "PBEsol": 0.74, "LAK": 0.7}], "agreement": {"margin": 0.02, "all methods": {"on_each_member's_sign": {"agree": 5, "disagree": 0}, "on_each_pair's_order": {"agree": 10, "disagree": 0}}, "PBEsol against r²SCAN": {"on_each_member's_sign": {"agree": 5, "disagree": 0}, "on_each_pair's_order": {"agree": 10, "disagree": 0}, "mean_difference": 0.0132, "mean_absolute_difference_as_percent_of_the_mean_size": 2.7, "mean_absolute_difference_in_changes_between_members_as_percent_of_their_mean_size": 4.6}, "LAK against r²SCAN": {"on_each_member's_sign": {"agree": 5, "disagree": 0}, "on_each_pair's_order": {"agree": 10, "disagree": 0}, "mean_difference": -0.006, "mean_absolute_difference_as_percent_of_the_mean_size": 1.2, "mean_absolute_difference_in_changes_between_members_as_percent_of_their_mean_size": 2.2}}}]}